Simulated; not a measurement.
{"formula": "Bi2Te3", "space_group": "R-3m", "property": "sound speeds, the Debye temperature, and rough estimates of the thermal conductivity", "method": {"name": "Christoffel's equation for sound, starting from the crystal as relaxed in revTPSS", "program": "VASP 6.6.1", "run_in": "revTPSS", "by_quantity": ["Debye temperature, longitudinal speed of sound, transverse speed of sound: revTPSS, from the elastic constants"], "in_general": "The elastic constants, from strained cells in the ground state's own method, give the speeds and the Debye temperature. Cahill's model gives the conductivity of a glass, and Slack's formula a rough one for the crystal, with no scattering calculated and the anharmonicity guessed from Poisson's ratio. In our test on 51 measured crystals, with r²SCAN's elastic constants, Slack's was typically off by a factor of 2.6, either way. The ground state's own program gives the stresses. Our own scripts fit the elastic constants to them, and apply the published formulas.", "caveats": ["revTPSS has no long-range dispersion forces, so any speed that rests on contacts between neutral layers, chains or molecules is unsure."]}, "notes": ["revTPSS has no long-range dispersion forces, so any speed that rests on contacts between neutral layers, chains or molecules is unsure."], "structure": {"cell": {"a": 4.383, "c": 31.498}, "sites": [["Bi", "6c", 0, 0, 0.3983], ["Te", "3a", 0, 0, 0], ["Te", "6c", 0, 0, 0.2136]], "relaxed_in": "revTPSS", "starting_structure": "a measured one from the Crystallography Open Database"}, "values": {"longitudinal_sound_speed_of_a_polycrystal_in_km/s": 2.46, "shear_sound_speed_of_a_polycrystal_in_km/s": 1.46, "Debye_mean_of_the_sound_speeds_in_km/s": 1.56, "highest_sound_speed_in_any_direction_in_km/s": 3.02, "lowest_sound_speed_in_any_direction_in_km/s": 1.14, "acoustic_impedance_of_a_polycrystal_in_MRayl": 18.7, "Debye_temperature_from_the_elastic_constants_in_K": 142, "least_lattice_thermal_conductivity_at_300_K_by_Cahill's_model_in_W/(m_K)": 0.28, "lattice_thermal_conductivity_at_300_K_by_Slack's_formula_in_W/(m_K)": 2.9}, "notes_on_the_results": {"notes": ["Sound, from the elastic constants by VASP's revTPSS: in a polycrystal 2.46 km/s lengthwise and 1.46 in shear, from a bulk modulus of 24.2 GPa, a shear modulus of 16.3 GPa and a density of 7.61 g/cm³. Its acoustic impedance is 18.7 MRayl.", "The three waves' speeds in km/s are 2.83, 2.00 and 1.18 along a; 1.82, 1.56 and 1.56 along c. Over all directions they range from 1.14 to 3.02.", "Debye temperature: 142 K, from a mean speed of 1.56 km/s, which is over the single crystal's directions and weights the slowest waves most.", "Cahill's model gives 0.28 W/(m K) at 300 K for the conductivity that its lattice would have as a glass, which is roughly the least that it could have.", "Slack's formula gives 2.9 W/(m K) at 300 K, for 5 atoms in the primitive cell and a Grüneisen parameter of 1.39, which is only guessed from Poisson's ratio, 0.23. No scattering of phonons was calculated."]}, "run_times": {"this_calculation": ["The learned potential PET-OMat, finite-difference Hessian to precondition DFT's relaxation, 5 runs (5 atoms): 13 to 15 s each on 4 vCPUs (AMD EPYC), summing to 67 s.", "VASP, revTPSS relaxation in a fixed cell for the elastic constants, 5 runs (5 atoms, 392 k-points): from 74 s (2 steps) to 7.5 min (3 steps) on 16 vCPUs (AMD EPYC), summing to 25 min.", "VASP, revTPSS single point for the elastic constants (5 atoms, 392 k-points): 1.9 min on 4 vCPUs (Intel Xeon).", "Together these used 6.8 vCPU-hours."]}}